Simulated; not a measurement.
{"formula": "Ca8Al2Bi", "space_group": "Immm", "property": "relaxed structure and formation energy", "method": {"name": "r²SCAN", "program": "dft", "known_error": "On alloys and other crystals with few anions or none in our tests, it missed measured formation enthalpies by 0.05 eV per atom and volumes by 1.5% on average. Its competing phases and elements may have used any of our builds. Put on one zero, their energies agreed within 0.13 meV per atom in nine of ten, but about one magnetic run in fifty ended in another state."}, "notes": ["A learned potential took the relaxation's first steps, and DFT finished it. No distortion of lower symmetry was looked for, except any that an order of spins or orbitals brings, so the crystal may be unstable against one.", "The values with spin–orbit coupling rest on a further run, with no atom moved and the spins started along c. All the others leave it out.", "The hull is built from a list of measured and predicted phases of these elements, in the same method. Most of those were relaxed by a learned potential and then loosely by DFT, which in a few left the potential's cell as it was.", "Without spin–orbit coupling, which lowers free atoms of Tl, Pb, Bi and Po, the cohesive energy is too high.", "The states at the Fermi level are averaged over about 0.1 eV.", "A label such as Ca1 counts that element's sites, in the structure's order.", "The formation energy is relative to fcc Ca, fcc Al and rhombohedral Bi.", "Our list of phases has no other structure of this formula, so none was compared."], "caution": "Some of these results are doubtful; see the notes after them.", "values": {"formation_energy_eV_per_atom": -0.266, "energy_above_hull_meV_per_atom": 112, "cohesive_energy_eV_per_atom": 2.64, "band_gap_eV": 0.0, "states_at_fermi_level_per_eV_per_atom": 0.53, "unenhanced_sommerfeld_coefficient_mJ_per_K2_per_mol_of_atoms": 1.24, "density_g_per_cm3": 2.74, "volume_Å3_per_atom": 32.12, "magnetic_order": "ferromagnetic", "kind_of_order_is_decided_in_this_method": false, "net_moment_μB_per_formula_unit": 1.63, "formation_energy_with_spin_orbit_eV_per_atom": -0.256, "band_gap_with_spin_orbit_eV": 0.0, "states_at_fermi_level_with_spin_orbit_per_eV_per_atom": 0.54, "dimensions_of_bonding": 3, "is_polar": false, "nearest_neighbours_Å": {"Ca–Ca": 3.2, "Ca–Al": 3.25, "Ca–Bi": 3.49}, "neighbours": {"Ca1": "7 Ca (1 at 3.20, 2 at 3.60 and 4 at 3.66 Å), 2 Al at 3.39 Å and 2 Bi at 3.73 Å", "Ca2": "8 Ca (2 at 3.46, 4 at 3.56 and 2 at 3.60 Å), 2 Bi at 3.59 Å and 2 Al at 3.61 Å [cuboctahedron]", "Ca3": "3 Al (2 at 3.25 and 1 at 3.38 Å), 8 Ca at 3.46 to 3.91 Å and 1 Bi at 3.49 Å", "Al": "10 Ca at 3.25 to 3.61 Å", "Bi": "12 Ca (4 at 3.49, 4 at 3.59 and 4 at 3.73 Å) [cuboctahedron]"}, "lowest_mixture_of_other_formulas": [{"formula": "Ca8Al3", "space_group": "P-1", "share_of_atoms": 0.667, "formation_energy_eV_per_atom": -0.185, "structure_is_from": "the Materials Project"}, {"formula": "Ca2Bi", "space_group": "I4/mmm", "share_of_atoms": 0.273, "formation_energy_eV_per_atom": -0.932, "structure_is_from": "the Materials Project"}, {"formula": "Ca", "share_of_atoms": 0.061}], "energy_above_that_mixture_meV_per_atom": 112}, "structure": {"cell": {"a": 5.261, "b": 8.494, "c": 15.812}, "sites": [["Ca", "4g", 0, 0.3116, 0], ["Ca", "4i", 0, 0, 0.1545], ["Ca", "8l", 0, 0.2176, 0.3398], ["Al", "4j", 0.5, 0, 0.3112], ["Bi", "2b", 0, 0.5, 0.5]], "relaxed_in": "r²SCAN", "before_relaxation": {"source": "a calculated one from the Alexandria database", "space_group": "Immm", "cell": {"a": 5.319, "b": 8.364, "c": 15.937}, "sites": [["Ca", "4g", 0, 0.3063, 0], ["Ca", "4i", 0, 0, 0.1562], ["Ca", "8l", 0, 0.2176, 0.3403], ["Al", "4j", 0.5, 0, 0.3111], ["Bi", "2b", 0, 0.5, 0.5]]}}, "notes_on_the_results": {"notes": ["The magnetic order is undecided, since the lowest states are too close to rank with confidence. DFT often gives a metal weak moments that the real one lacks, so this one's may not be real."]}, "run_times": {"relaxation_and_ground_state": ["The learned potential PET-MAD, first guess at the structure, which DFT may not use (11 atoms): 13 s on 4 vCPUs (AMD EPYC).", "r²SCAN single point, 6 runs (11 atoms): from 16 s (120 k-points, light settings) to 36 s (120 k-points, spin-polarised, light settings) on 4 vCPUs (Intel Xeon), summing to 2.4 min.", "r²SCAN single point, 6 runs (spin-polarised): from 10 s (11 atoms, 128 k-points, light settings) to 28 s (22 atoms, 60 k-points, light settings) on 16 vCPUs, summing to 1.8 min.", "r²SCAN relaxation, 2 runs (11 atoms, 120 k-points, 6 steps): 22 s (spin-polarised) and 41 s on 16 vCPUs.", "r²SCAN single point with band energies (11 atoms, 240 k-points, bands at 136 k-points, spin-polarised): 43 s on 16 vCPUs (Intel Xeon).", "r²SCAN single point with density of states (11 atoms, 48 k-points, 384-point k-mesh for the density of states, spin-polarised): 18 s on 16 vCPUs (Intel Xeon).", "r²SCAN+SOC single point with density of states (11 atoms, 48 k-points, 384-point k-mesh for the density of states): 1.8 min on 16 vCPUs (Intel Xeon).", "Together these used 1.7 vCPU-hours."]}}